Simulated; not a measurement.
{"formula": "ZnSb", "space_group": "Pbca", "property": "the gap in a hybrid made for molecules, with unscreened exchange at long range", "method": {"name": "a long-range corrected hybrid, starting from the crystal as relaxed in r²SCAN", "program": "dft", "settings": {"hybrid": "CAM-B3LYP"}, "run_in": "CAM-B3LYP", "as_run": ["The DFT code calculated the crystal as relaxed in r²SCAN, with no atom moved, in CAM-B3LYP, which has 19% exact exchange at short range and 65% at long range, with parameters fitted to molecules."], "in_general": "CAM-B3LYP (Yanai et al., 2004) and LC-ωPBE (Vydrov and Scuseria, 2006) lack a crystal's screening. Spin–orbit coupling and zero-point motion are left out. Allowing for those, in our tests CAM-B3LYP's gaps were 1 to 3 eV too wide in semiconductors and main-group oxides, and LC-ωPBE's 4 to 5, reaching 5 and 7 with partly filled d shells. CAM-B3LYP was within about 1 eV in alkali halides and alkaline-earth fluorides. The DFT code gives the levels and the moments. Our own scripts find the band edges, taking levels between the k-mesh's points from a like hybrid of shorter range."}, "notes": ["The DFT code calculated the crystal as relaxed in r²SCAN, with no atom moved, in CAM-B3LYP, which has 19% exact exchange at short range and 65% at long range, with parameters fitted to molecules."], "values": {"band_gap_by_CAM-B3LYP_in_eV": 2.76}, "structure": {"cell": {"a": 6.22, "b": 7.729, "c": 8.138}, "sites": [["Zn", "8c", 0.0366, 0.1041, 0.1269], ["Sb", "8c", 0.1416, 0.5832, 0.8914]], "relaxed_in": "r²SCAN", "starting_structure": "a measured one from the Crystallography Open Database"}, "notes_on_the_results": {"notes": ["Band gap (CAM-B3LYP): 2.76 eV, indirect, from a point near k = (0.43, 0, 0) to a point near k = (0.27, 0.24, 0.12). At their nearest, the two edges' k-points lie 0.27 Å⁻¹ apart. The least direct gap is 3.04 eV, at a point near k = (0.47, 0, 0). r²SCAN's own gap is 0.36 eV, and its least direct gap is 0.66 eV. Here k is in the reciprocal axes of the conventional cell."]}, "run_times": {"this_calculation": ["CAM-B3LYP single point (16 atoms, 54 k-points): 7.5 min on 16 vCPUs (Intel Xeon).", "The DFT code, double-range-separated hybrid single point with band energies (16 atoms, 54 k-points, bands at 10 k-points): 6.5 min on 16 vCPUs (AMD EPYC).", "Together these used 3.7 vCPU-hours."]}}